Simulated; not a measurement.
{"fragment": "NH2", "formula": "H2N", "covered_by": "hfac*, 3 in the cell, or 1.9 a nm²", "abbreviations": {"hfac": "hexafluoroacetylacetonate, C5HO2F6"}, "face": "Ir(111)", "about": "Part of a network of reactions for the thermal atomic layer deposition of Ir on itself. The slab was cut from the crystal at rev-vdW-DF2's lattice (a = 3.859 Å), and is 11.1 Å thick, with its lowest 67% of atoms held. In rev-vdW-DF2's tests of this slab with Cl, CO and an adatom, a finer k-mesh than the energies' moved an energy of adsorption by up to 0.02 eV (1.0%), a wider cell (where the site was the same) by 0.05 eV (2.3%), and more held layers by 0.06 eV (2.9%), where the percentages are of those energies' mean size.", "method": "Plane-wave PAW DFT in our DFT code. rev-vdW-DF2 made the structures and vibrations, from starts that learned potentials proposed, and r²SCAN+rVV10, optB88-vdW and RPBE are single points on those structures. optB88-vdW is close kin to rev-vdW-DF2, so their agreement shows little. RPBE has no dispersion, so it binds large fragments too weakly, to the slab and to each other. A star marks what is adsorbed. Energies are electronic, with no zero-point energy unless they say so. PET-MAD ran with D3 dispersion. The slab is Ir150, with its lowest 100 atoms held, in a cell of 1.61 nm² by 30 Å, with a dipole correction. Its k-mesh is 2×2 shifted for structures and 3×3 shifted for energies, which are extrapolated from a Gaussian smearing of 0.2 eV. Each energy had a search for lower electronic states. rev-vdW-DF2's also tested for a magnet, and the other methods have spin only where it found one. In a bond or a structure the slab's atoms are marked (s) and the layer's (l), and z is from the slab's highest atom under the layer alone. Atoms count as bonded within 1.22 times the sum of their covalent radii plus 0.1 Å, and hollows of different stacking aren't told apart. Wavenumbers are with the slab held still, so by the reduced mass the stretch of a bond to one of its atoms is too low, by up to about half where that atom is much the lighter. The layer is held still too, so the stretch of a heavy atom's bond to one of its light atoms can be several times too low. The layer's copies are spectators, and whatever the equation names is added to them. Every structure has that same count, which stay whole on the slab but are arranged anew, and its energy is taken against the layer alone, as its own search arranged it, which needn't be the lowest way. What is added can squeeze the spectators into the rest of a small cell, which can cost more than on a wide face at this coverage. Only a metal atom that is added, bare or in a complex, may bond to spectators, and not if one of its ligands is their like. Any other bond to one counts as another species, and so as another step. Whether such a layer would form, or last at a process's temperature, isn't tested here.", "the_layer_alone_in_rev-vdW-DF2": {"copies_by_their_bonds": {"C to 1 Ir (×2); O to 1 Ir (×2)": 3}}, "known_errors": ["Against 9 binding energies of H, O and small molecules on Ru, Rh and Ir, derived from measurements, the mean absolute error was 0.33 eV (29% of the mean size) in rev-vdW-DF2, 0.49 (43%) in r²SCAN+rVV10, 0.33 (29%) in optB88-vdW and 0.29 (25%) in RPBE. In rev-vdW-DF2, all of them were too strong. RPBE's error is mostly that of NH₃ and two alkanes, which it binds too weakly or not at all. In rev-vdW-DF2, 7 differences between them of over 0.2 eV (0.61 on average) were 25% off, and 100% had the right sign. So rev-vdW-DF2 missed our pass mark (0.2 eV and 25%, with differences under 50% off and 85% right in sign). Trends between faces are barely tested. No measured case had a halogen, a precursor or a large ligand, or was on Mo or a compound.", "That check is of clean faces. Among spectators only two values were checked, water's binding among O on Ru and CO's barrier to burning among O on Rh (with 0.44 of a layer, against the measured 0.5), and the mean absolute error was 0.18 eV (20% of the mean size) in rev-vdW-DF2, 0.33 (37%) in r²SCAN+rVV10, 0.18 (21%) in optB88-vdW and 0.27 (30%) in RPBE. These are too few for a pass.", "A lower arrangement may exist. A fragment that is no step's reactant has seldom had such a start.", "Of 161 random states and tops on covered faces, a search twice as long from another seed found one lower by over 0.1 eV for 29 (18%), by 1.12 eV at most, and only a higher one for 25. It found one for 1 of the 2 that had none.", "In 14 random cases with no spin in the narrower cells, VASP's r²SCAN+rVV10 gave the saddles' heights over their two ends within 0.008 eV of this program's on average (1.0% of their mean size), and 0.04 eV at worst."], "search": "The learned potential PET-MAD relaxed 73 starts, and then 32 changes to the lowest. Some were set aside, as it bonded to a spectator (7 starts). Another learned potential relaxed the lowest again. DFT relaxed 4 of the proposed structures.", "reaction": "NH3(g) → NH2* + 0.5 H2(g)", "its_energy_eV": {"covered": {"rev-vdW-DF2": -0.6, "r²SCAN+rVV10": -0.82, "optB88-vdW": -0.55, "RPBE": 0.41, "range": "1.23 eV, 207% of their mean size (0.27 eV without RPBE)", "signs": "differ, but only by RPBE's"}, "clean": {"rev-vdW-DF2": -0.5, "r²SCAN+rVV10": -0.61, "optB88-vdW": -0.47, "RPBE": 0.08}}, "rise_from_the_clean_face_eV": {"rev-vdW-DF2": -0.1, "r²SCAN+rVV10": -0.22, "optB88-vdW": -0.08, "RPBE": 0.33, "range": "0.55 eV, 301% of their mean size (0.14 eV without RPBE)", "signs": "differ, but only by RPBE's"}, "in_rev-vdW-DF2": {"bonded": "N to 2 Ir", "bonded_on_the_clean_face": "N to 2 Ir", "bonds_to_the_slab_Å": {"N1–Ir(s)": [2.09, 2.09]}, "own_bonds_Å": {"N1–H2": 1.03, "N1–H3": 1.03}, "bader_charge_e": -0.11, "bader_charges_e": {"N1": -0.98, "H2": 0.43, "H3": 0.44}, "work_function_eV": {"the_layer_alone": 6.14, "with_it": 6.0}, "wavenumbers_cm-1": "320 338 528 844 880 901 1502 3232 3335", "to_the_nearest_spectators_Å": ["H3–O(l) 1.94", "H2–O(l) 2.01", "N1–F(l) 3.37"], "structure_Å": "N1 0.00 0.00 1.57; H2 0.01 0.87 2.13; H3 -0.03 -0.84 2.17; Ir(s) 1.34 -0.03 -0.02; Ir(s) -1.35 0.00 -0.03; O(l) -0.14 -2.75 1.90; O(l) -0.13 2.85 1.83; F(l) 2.96 -0.04 3.18"}, "notes": ["Some of the clean face's values are from a cell of another width."], "run_times": ["a search for a fragment's layers with the learned potential PET-MAD (234 atoms): 5,997 s on 16 vCPUs (AMD EPYC).", "anneals by molecular dynamics, and relaxations with a learned potential, and not DFT (192 atoms): 169 s on one shared H100.", "relaxations with a learned potential, and not DFT, 2 runs (192 to 195 atoms): 2 to 3 s each on one shared H100.", "rev-vdW-DF2 relaxation of a slab in our DFT code, 9 runs (192 to 195 atoms): 357 to 1,327 s each on 16 vCPUs (AMD EPYC, Intel Xeon).", "a run of our DFT code that needed more memory, 3 runs (192 to 195 atoms): 324 to 481 s each on 16 vCPUs (AMD EPYC, Intel Xeon).", "a run of our DFT code that needed more memory (192 atoms): 1,212 s on 32 vCPUs (AMD EPYC).", "rev-vdW-DF2 single point on a slab in our DFT code, with a search for lower electronic states (192 atoms): 1,584 s on 60 vCPUs (Intel Xeon).", "a search for a fragment's poses with the learned potential PET-MAD (153 atoms): 178 s on 16 vCPUs (AMD EPYC).", "a search for a fragment's poses among spectators with the learned potential PET-MAD (195 atoms): 944 s on 16 vCPUs (Intel Xeon).", "rev-vdW-DF2 single point on a slab in our DFT code, with a search for lower electronic states, 2 runs (192 to 195 atoms): 763 to 1,171 s each on 32 vCPUs (AMD EPYC).", "r²SCAN+rVV10 single point on a slab in our DFT code, with a search for lower electronic states, 2 runs (192 to 195 atoms): 852 to 1,039 s each on 16 vCPUs (AMD EPYC).", "optB88-vdW single point on a slab in our DFT code, with a search for lower electronic states, 2 runs (192 to 195 atoms): 357 to 573 s each on 16 vCPUs (AMD EPYC, Intel Xeon).", "RPBE single point on a slab in our DFT code, with a search for lower electronic states, 2 runs (192 to 195 atoms): 304 to 690 s each on 16 vCPUs (AMD EPYC, Intel Xeon).", "rev-vdW-DF2 single point on a slab in our DFT code, with a search for lower electronic states (192 atoms): 203 s on 16 vCPUs (AMD EPYC).", "rev-vdW-DF2 force constants of an adsorbate by finite differences in our DFT code (195 atoms): 2,569 s on 16 vCPUs (Intel Xeon)."]}